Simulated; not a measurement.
{"formula": "CaBr2", "space_group": "Pnnm", "property": "dielectric response", "method": {"name": "r²SCAN perturbation theory for the field, and r²SCAN+rVV10 finite displacements for the vibrations, at 0 K", "program": "dft", "known_error": "In our tests against measurements, in r²SCAN, electronic permittivities of main-group and closed-shell compounds were typically 4% too high (65 crystals), and static ones under 20 were 4% off (85, mostly measured at room temperature)."}, "notes": ["The indices and the reflectance, at normal incidence, hold well below the gap and above the vibrations, and the polarisability is by Clausius and Mossotti's relation. A single permittivity is a mean over directions, and the single index and the reflectance follow from the mean electronic permittivity. The principal indices are listed lowest first, and the birefringence is their spread.", "Tensors have x along a and y in the plane of a and b, and a Born tensor is that of the atom at its site's listed position, with a row for each direction of the field.", "The listed frequencies are harmonic, at Γ and transverse, with each degenerate set given once. Stability away from Γ wasn't calculated.", "The remaining notes are on the crystal's structure and ground state.", "A real form can lie above another if it is made at high pressure or temperature. DFT can also misrank two forms, as r²SCAN puts rutile above anatase, and hcp Co above bcc.", "The gap of a halide in r²SCAN+rVV10 is typically 25 to 35% too narrow, by our tests."], "structure": {"cell": {"a": 6.497, "b": 6.896, "c": 4.299}, "sites": [["Ca", "2a", 0, 0, 0], ["Br", "4g", 0.2562, 0.3432, 0]], "relaxed_in": "r²SCAN+rVV10", "starting_structure": "a measured one from the Crystallography Open Database"}, "values": {"static_permittivity": 6.74, "electronic_permittivity": 3.07, "ionic_permittivity": 3.67, "refractive_index": 1.75, "principal_refractive_indices": [1.744, 1.751, 1.764], "birefringence": 0.021, "reflectance_below_the_gap": 0.075, "electronic_polarisability_Å3_per_formula_unit": 9.39, "static_permittivity_tensor": [[6.77, 0, 0], [0, 7.55, 0], [0, 0, 5.9]], "electronic_permittivity_tensor": [[3.04, 0, 0], [0, 3.06, 0], [0, 0, 3.11]], "born_charges_e": [{"site": "Ca", "mean": 2.38, "tensor": [[2.25, 0.26, 0], [0.06, 2.36, 0], [0, 0, 2.52]]}, {"site": "Br", "mean": -1.19, "tensor": [[-1.13, -0.53, 0], [-0.55, -1.18, 0], [0, 0, -1.26]]}], "infrared_active_frequencies_cm-1": [51, 65, 184, 186, 191, 209, 216], "permittivity_that_each_adds": [0.64, 0.53, 0.83, 0.55, 0.93, 0.17, 0.03], "other_optical_frequencies_cm-1": [45, 54, 77, 99, 100, 132, 158, 191], "highest_polar_longitudinal_frequency_cm-1": 262}, "ground_state": {"method": "r²SCAN+rVV10", "program": "dft", "energy_above_hull_meV_per_atom": 6, "magnetic_order": "none"}, "notes_on_the_results": {"notes": ["Of the 3.67 that the ions add to the mean permittivity, 0.93 comes from the vibration at 191 cm⁻¹ (kinetic energy 80% Ca and 20% Br), 0.83 from that at 184 cm⁻¹ (70% Ca and 30% Br) and 0.64 from that at 51 cm⁻¹ (83% Br and 17% Ca). The polar vibrations' mean frequency, weighted by what each adds and taken over inverse squares, is 91 cm⁻¹.", "The lowest optical vibration's kinetic energy is 100% Br, and the highest one's 93% Ca.", "The structure's symmetry forbids piezoelectricity.", "The remaining notes are on the crystal's structure and ground state.", "The crystal lies 6 meV per atom above another structure of this formula, one from Alexandria in space group R-3m."]}, "run_times": {"this_property": ["r²SCAN+rVV10 finite-difference Γ-point phonons with their ground state (6 atoms, 48 k-points): 12 s on 16 vCPUs (AMD EPYC).", "r²SCAN DFPT permittivity and Born charges with their ground state (6 atoms, 48 k-points, further k-points of its own for the field's response): 16 s on 4 vCPUs (AMD EPYC).", "Together these used 4.3 vCPU-minutes."]}}